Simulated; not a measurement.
{"formula": "Cs2HfBrCl5", "space_group": "I4mm", "property": "spin–orbit splittings at the band edges", "method": {"name": "r²SCAN with spin–orbit coupling", "program": "dft", "known_error": "In our tests on 11 semiconductors with no atom heavier than tellurium, r²SCAN's split-off energies were typically 5% under the measured ones (in Carrier and Wei, arXiv:cond-mat/0403409), while its gaps are usually too narrow, and its spin splittings have had only one test against measurement (Sakano et al., arXiv:1205.3005)."}, "notes": ["The bands, and so the gap, were made self-consistent with spin–orbit coupling, with no atom moved.", "The remaining notes are on the crystal's structure and ground state.", "The gap of a halide in r²SCAN+rVV10 is typically 25 to 35% too narrow, by our tests.", "With spin–orbit coupling a gap in r²SCAN+rVV10 is usually too narrow, so it needn't be nearer the real one than the gap without."], "caution": "Some of these results are doubtful; see the notes after them.", "values": {"r²SCAN_gap_without_the_coupling_eV": 4.14, "r²SCAN_gap_with_the_coupling_eV": 3.95, "valence_top_at": "Γ", "conduction_bottom_at": "Γ", "valence_spin_splitting_meV": 0, "valence_spin_splitting_coefficient_α_eV_Å": "under 0.05", "conduction_spin_splitting_meV": 0, "conduction_spin_splitting_coefficient_α_eV_Å": "under 0.05"}, "structure": {"cell": {"a": 7.37, "c": 10.311}, "sites": [["Cs", "4b", 0, 0.5, 0], ["Hf", "2a", 0, 0, 0.2485], ["Br", "2a", 0, 0, 0.503], ["Cl", "2a", 0, 0, 0.0112], ["Cl", "8c", 0.2354, 0.2354, 0.2506]], "relaxed_in": "r²SCAN+rVV10", "starting_structure": "a calculated one from the Alexandria database"}, "ground_state": {"method": "r²SCAN+rVV10", "program": "dft", "energy_above_hull_meV_per_atom": 2, "magnetic_order": "none"}, "notes_on_the_results": {"notes": ["Without the coupling, the valence edge at Γ has three levels within 331 meV. With it, the second pair of levels there lies 164 meV lower than the first, and the third 482 meV lower. The closest fit to one threefold level has a split-off energy of 271 meV. That doesn't count as a value, since levels so far apart may be unrelated, and fit by chance.", "Without the coupling, the conduction edge isn't a threefold level that lies clear of the other bands, so it gets no split-off energy.", "Spins at the valence edge: the band's two branches lie within 1 meV of each other. Near Γ they have no splitting that is linear in k, or one with a coefficient under 0.05 eV Å.", "Spins at the conduction edge: the band's two branches lie within 1 meV of each other. Near Γ they have no splitting that is linear in k, or one with a coefficient under 0.05 eV Å. The fit gives about 0.021, which is too small to be resolved here."]}, "run_times": {"this_property": ["r²SCAN single point, 2 runs (9 atoms): 11 s (5×5×5 k-mesh) and 16 s (45 k-points) on 4 vCPUs (Intel Xeon).", "r²SCAN single point with band energies, 2 runs (9 atoms, 45 k-points): 9 s (bands at 38 k-points) and 11 s (bands at 15 k-points) on 4 vCPUs.", "r²SCAN+SOC single point with band energies (9 atoms, 45 k-points, with a search for the band edges over many further k-points): 14 s on 16 vCPUs (AMD EPYC).", "Together these used 6.9 vCPU-minutes."]}}